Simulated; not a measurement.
{"formula": "LiC2O2", "space_group": "C2/m", "property": "effective masses", "method": {"name": "r²SCAN without spin–orbit coupling or phonons, as the bare bands' conductivity masses, averaged over each edge's carriers at 300 K", "program": "The DFT code and BoltzTraP2 26.3.1"}, "notes": ["A carrier's mass is the harmonic mean over directions.", "The distance to the next band is the least at one k-point, among the states within 0.1 eV of the edge.", "Values are capped at 50 mₑ. A heavier mass is only rough, and the interpolation's noise can make it far too light.", "Coordinates of k are in the reciprocal axes of the conventional cell.", "The remaining notes are on the crystal's structure and ground state.", "The gap in r²SCAN is typically 20 to 30% too narrow, by our tests."], "caution": "Some of these results are doubtful; see the notes after them.", "structure": {"cell": {"a": 7.126, "b": 9.53, "c": 3.294, "beta": 101.2}, "sites": [["Li", "4g", 0, 0.1459, 0], ["C", "4h", 0, 0.3914, 0.5], ["C", "4i", 0.3603, 0, 0.334], ["O", "4h", 0, 0.2597, 0.5], ["O", "4i", 0.1925, 0, 0.1342]], "relaxed_in": "r²SCAN", "starting_structure": "a calculated one from the Materials Project"}, "values": {"electron_mass_mₑ": 4.4, "electron_masses_by_direction_mₑ": {"along c": 1.6, "along b": 31, "normal to the bc plane": "over 50"}, "electron_density_of_states_mass_mₑ": 9.0, "effective_density_of_conduction_states_at_300_K_per_cm3": 6.8e+20, "conduction_bottom_at": "zone-boundary point k = (0, 1, 0.5)", "distance_to_the_next_conduction_band_eV": 0.54, "hole_mass_mₑ": 1.7, "hole_masses_by_direction_mₑ": {"along b": 1.0, "at 17° from the normal to the bc plane": 1.5, "at 17° from c": 9.5}, "hole_density_of_states_mass_mₑ": 2.3, "effective_density_of_valence_states_at_300_K_per_cm3": 8.9e+19, "valence_top_at": "zone-boundary point k = (0, 1, 0)", "distance_to_the_next_valence_band_eV": 0.56}, "ground_state": {"method": "r²SCAN", "program": "dft", "energy_above_hull_meV_per_atom": 294, "magnetic_order": "none"}, "notes_on_the_results": {"notes": ["Electrons, whose edge lies at the zone-boundary point k = (0, 1, 0.5): 1.59 mₑ along c, 30.7 along b and 58 normal to the bc plane, with a harmonic mean of 4.41. Their density-of-states mass, with all bands and valleys, is 8.99 mₑ. At the edge's own wavevector, the next band lies 0.59 eV higher. Among the states within 0.1 eV of the edge, that vertical distance falls to about 0.54 eV.", "HSE06 puts the valence top at Γ, so the holes' masses may differ from these."], "on_the_method": {"known_error": "We have no test on bands as narrow as its electrons', whose masses depend strongly on the functional, and whose real carriers often hop as small polarons, while in our tests the holes' masses of nine semiconductors were 13% off HSE06's."}}, "run_times": {"this_property": ["r²SCAN single point with band energies (10 atoms, 96 k-points, bands at 151 k-points): 10 s on 4 vCPUs (AMD EPYC).", "r²SCAN single point with band energies, 4 runs (10 atoms, 96 k-points): from 4 s (bands at 254 k-points) to 8 s (bands at 320 k-points) on 16 vCPUs (AMD EPYC), summing to 24 s.", "BoltzTraP2, band interpolation and Boltzmann transport (10 atoms, 3 bands, 669 irreducible k-points): 15 s on 4 vCPUs (AMD EPYC).", "Together these used 8.1 vCPU-minutes."]}}